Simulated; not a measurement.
{"formula": "Ca2IrGe2", "space_group": "P4/mbm", "property": "optical response and colour of a metal", "method": {"name": "r²SCAN", "program": "dft", "known_error": "In our tests on 21 metals, its reflectance near 633 nm missed the measured one by 4 percentage points in the median, but by 19 to 28 in copper, TiN and AuAl₂, and in an earlier test by 38 in VN."}, "notes": ["The spectrum is that of independent particles, without local fields or spin–orbit coupling. The free electrons' damping isn't calculated, but taken as 0.1 eV. The transitions between bands are smeared by 0.1 eV, and their lifetimes, which would smooth peaks and dips, are left out.", "A reflectance is a flat surface's at normal incidence, and the colour is that of its mirror reflection in daylight. They and ε are means over polarisations. The film is free-standing and has that mean ε, and the sunlight is AM1.5G. The sphere is far smaller than the wavelength, and a value for a range is a mean over photon energy. The dip is the lowest clear local minimum from 390 to 750 nm, and its place is only rough.", "The lowest plasmon is taken as the first energy at which ε₁ rises through zero with an ε₂ under 2, or under 5 if that zero is sharp. The strongest peak of energy loss can lie far higher. Over 8 eV ε₁ often grazes zero, so the plasmon can be many eV wide, and another zero could have counted. Its energy hasn't been tested against measurement."], "caution": "The crystal's structure or ground state is in some doubt; see the notes after the results.", "structure": {"cell": {"a": 6.649, "c": 4.587}, "sites": [["Ca", "4g", 0.1773, 0.6773, 0], ["Ir", "2b", 0, 0, 0.5], ["Ge", "4h", 0.3645, 0.8645, 0.5]], "relaxed_in": "r²SCAN", "starting_structure": "a calculated one from the Alexandria database"}, "values": {"unscreened_plasma_energy_of_free_electrons_eV": 2.91, "least_unscreened_plasma_energy_over_polarisations_eV": 2.38, "polarisation_of_plasmon_and_onset": "across c", "lowest_plasmon_eV": 15.18, "interband_onset_eV": null, "reflectance_percent": {"450 nm": 39, "550 nm": 42, "633 nm": 45, "650 nm": 45}, "permittivity_at_633_nm": {"ε1": 7.2, "ε2": 17}, "dip_in_reflectance": {"wavelength_nm": 460, "reflectance_percent": 39}, "interband_ε2": {"0.5 eV": 9.5, "0.75 eV": 8.0, "1 eV": 19, "1.25 eV": 19, "1.5 eV": 13, "2 eV": 16, "3 eV": 16, "5 eV": 8.7}, "colour_CIELAB": {"L*": 71, "a*": 1, "b*": 3, "C*": 3}, "sunlight_absorbed_by_an_opaque_piece_percent": 56, "daylight_through_a_10_nm_film_percent": 32, "width_of_hyperbolic_range_eV": 0.0, "absorption_of_a_small_sphere_in_water_um2_per_um3": {"400 to 700 nm": 14, "700 to 1350 nm": 5.0}, "mean_interband_ε2_from_800_to_2500_nm": 14}, "ground_state": {"method": "r²SCAN", "program": "dft", "energy_above_hull_meV_per_atom": 55, "magnetic_order": "none"}, "notes_on_the_results": {"notes": ["The free electrons' plasma energy is 2.91 eV (3.1 across c and 2.4 along c). The plasmon is given for light polarised across c, where the crystal conducts best. That polarisation's ε₁ first rises through zero at 0.61 eV, but with an ε₂ of 11 that is too damped to count as a plasmon. The lowest zero that is sharp, or has little loss, is the plasmon at 15.18 eV. By axis, the lowest plasmons are: none under 8 eV (a zero at 0.61 eV is too damped) across c and 0.62 eV along c.", "Up to 8 eV, the mean ε₂ of the transitions between bands has 5 peaks, of which the lowest in energy and the most prominent are 14 at 0.4 eV, 21 at 1.1 eV, 17 at 2.0 eV and 16 at 3.0 eV. For light polarised across c, the ε₂ of the transitions between bands is already over 1 at 0.3 eV, the lowest energy that is looked at, so no onset is given. A clear window, in which it stays under 1 just above the plasmon, is looked for only where the plasmon lies under 5 eV.", "At 633 nm, by axis, ε is 5.9 + 13i across c and 9.8 + 25i along c. Depending on the polarisation, it reflects 41% across c and 53% along c, a contrast of 13 points by the unrounded values.", "Between 0.5 and 5 eV, a small sphere of it in water absorbs with its most prominent peak at 0.58 eV, where its cross-section for each volume is 9.3 μm² per μm³ and ε is −2.4 + 3.0i for the polarisation that absorbs most. By 5 eV that cross-section has risen further, to 46. The sphere's plasmon needs ε₁ near −3.5 and a small ε₂.", "From 5.14 eV to 7.04 eV, ε₁ is negative for one polarisation and positive for another, and that is the widest of several such stretches. But to count as hyperbolic it has to be larger in size than ε₂ in both, and no such range is 0.05 eV wide. Within that stretch it comes nearest at 6.54 eV, where ε is −1.9 + 6.7i across c and 2.5 + 8.7i along c.", "The remaining notes are on the crystal's structure and ground state.", "The crystal lies 55 meV per atom above another structure of this formula, one from OQMD in space group C2/m."]}, "run_times": {"this_property": ["r²SCAN single point with independent-particle optics (10 atoms, 300 k-points, 150-point k-mesh for the optics, 155 bands, k·p interpolation between the k-points): 94 s on 4 vCPUs (Intel Xeon)."]}}